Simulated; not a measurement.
{"formula": "KLi2VO4", "space_group": "I-42m", "property": "electric field gradients and quadrupole couplings", "method": {"name": "r²SCAN", "program": "dft", "known_error": "In our tests on 74 crystals, 83 quadrupole couplings of various elements lay typically 10% from the measured ones, and within 25% four times in five, though small ones can be far off."}, "notes": ["The gradients are for atoms at rest. Vzz is the tensor's principal value of largest size. A coupling is the size of eQVzz/h, for the isotope's tabulated quadrupole moment Q (Stone, IAEA, INDC(NDS)-0833, 2021).", "The remaining notes are on the crystal's structure and ground state.", "In a chromate or an alkali metal's vanadate, the gap in r²SCAN can be too wide, as four were by 15 to 23% in our tests."], "structure": {"cell": {"a": 5.304, "c": 7.069}, "sites": [["K", "2a", 0, 0, 0], ["Li", "4d", 0, 0.5, 0.25], ["V", "2b", 0, 0, 0.5], ["O", "8i", 0.1843, 0.1843, 0.3561]], "relaxed_in": "r²SCAN", "starting_structure": "a calculated one from the Alexandria database"}, "values": {"sites": {"K": {"Vzz_1e21_V_per_m2": 0.24, "asymmetry": 0.0, "isotope": "39K", "quadrupole_coupling_size_MHz": 0.346, "highest_NQR_line_MHz": 0.173}, "Li": {"Vzz_1e21_V_per_m2": 0.25, "asymmetry": 0.0, "isotope": "7Li", "quadrupole_coupling_size_MHz": 0.239, "highest_NQR_line_MHz": 0.12}, "V": {"Vzz_1e21_V_per_m2": -2.43, "asymmetry": 0.0, "Vzz_axis": "along c", "isotope": "51V", "quadrupole_coupling_size_MHz": 3.06, "highest_NQR_line_MHz": 0.656}, "O": {"Vzz_1e21_V_per_m2": -1.83, "asymmetry": 0.78, "isotope": "17O", "quadrupole_coupling_size_MHz": 1.14, "highest_NQR_line_MHz": 0.311}}}, "ground_state": {"method": "r²SCAN", "program": "dft", "energy_above_hull_meV_per_atom": 48, "magnetic_order": "none"}, "notes_on_the_results": {"notes": ["By Löwdin's projections, V's d orbitals hold 3.31 electrons, and dxy + dx²−y² − (dxz + dyz)/2 − dz² is −0.05, with z along the axis of Vzz. These counts move charge from anions to cations, so they compare only between sites with like neighbours, and to about 0.03 electron. A positive imbalance makes Vzz more positive, but uneven p orbitals, which aren't counted, often outweigh it."]}, "run_times": {"this_property": ["r²SCAN single point with electric field gradients (8 atoms, 7×7×7 k-mesh): 7 s on 4 vCPUs (Intel Xeon).", "r²SCAN single point (8 atoms, 7×7×7 k-mesh): 15 s on 4 vCPUs (Intel Xeon).", "Together these used 88 vCPU-seconds."]}}